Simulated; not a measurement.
{"formula": "CdSnAsP", "space_group": "I2_12_12_1", "property": "point defect", "of": {"defect": "Sb on Sn's site"}, "method": {"name": "HSE06 supercell at one k-point, with the atoms held where r²SCAN+rVV10 left them after a search in PBEsol, and corrected for its size", "program": "VASP 6.6.1, with our DFT code for the band gap and the permittivities, and pydefect 0.10.1 for the correction", "known_error": "Twenty donors' levels were 0.13 eV from measured ones on average, but the eight deeper than 0.1 eV were 0.3 off and the worst 1.2."}, "notes": ["Charges from +1 to −1 were calculated, in a supercell of 48 atoms whose images lie 11.2 Å apart. There, at one mean-value k-point, away from Γ, VASP relaxed nine defect structures with PBEsol, and then, with r²SCAN+rVV10, the best at each charge that the defect held. A relaxation stops, often at its first step in the second functional, once it is predicted to gain under 4 meV more in the first or 8 meV in the second, and that gain is counted. One that runs out of steps may have up to 50 meV left. The size correction (after Kumagai and Oba) uses a static permittivity of 13.5 to 14.3 by axis, from our DFT code's perturbation theory with r²SCAN. That functional gives this crystal a direct gap of only 0.42 eV, so the permittivity is a rough one, from a coarse k-mesh that avoids the points of high symmetry.", "Only the nearest neighbours are listed, so longer bonds may be left out.", "A shallow level's depth isn't the hybrid's own, since the model takes its mass and permittivity from the study in r²SCAN."], "caution": "Some of these results are doubtful; see the notes after them.", "values": {"host_band_gap_eV": 0.75, "stable_charges": [1, 0], "transition_levels": [{"charges": "+1/0", "above_valence_band_eV": 0.75, "below_conduction_band_eV": 0.0, "kind": "shallow donor"}]}, "structure": {"cell": {"a": 5.967, "b": 6.04, "c": 11.78}, "sites": [["Cd", "4c", 0, 0.25, 0.1157], ["Sn", "4c", 0, 0.25, 0.6237], ["As", "4a", 0.2479, 0, 0.25], ["P", "4b", 0.25, 0.5122, 0]], "relaxed_in": "r²SCAN+rVV10", "starting_structure": "a calculated one, made by putting other elements into a structure from the Materials Project or the Crystallography Open Database and relaxing it with the learned potential PET-OMat"}, "ground_state": {"method": "r²SCAN+rVV10", "program": "our DFT code", "energy_above_hull_meV_per_atom": 4, "magnetic_order": "none"}, "notes_on_the_results": {"notes": ["VASP then ran HSE06 on two of the defect's structures and on the perfect cell, with the atoms held. Those are the states that were stable in r²SCAN or might become so, and the hybrid hasn't tested any other charge. The valence-band top is the perfect cell's highest level, moved by r²SCAN's step from its k-point to the true top, and the gap of 0.7 eV is HSE06's by our DFT code. These values leave out spin–orbit coupling, which narrows the ground state's gap by 0.04 eV.", "As the Fermi level rises through the gap, the defect's charge goes from +1 to 0. (+1/0) is shallow: no deeper state of its electron was found, and a hydrogen-like model with a calculated band mass of 0.068 free-electron masses binds it by under 0.01 eV. No negative state was found to be stable in the gap.", "Counting from the valence-band top, the study from r²SCAN+rVV10's energies, in the same gap, has (+1/0) shallow, under 0.01 eV from the conduction-band bottom by a hydrogen-like model.", "At a charge of +1, it has 2 P at 2.52 Å and 2 As at 2.61 Å, where Sn had 2 P at 2.53 Å and 2 As at 2.60 Å.", "Another form of this crystal is 2 meV per atom lower, so this one may be unstable to a distortion that this supercell can't hold.", "The remaining notes are on the crystal's structure and ground state.", "In r²SCAN+rVV10, a gap as narrow as this crystal's is often half the real one, or less."]}, "run_times": {"this_property": ["Our DFT code, r²SCAN single point, 2 runs (8 atoms): 11 s (48 k-points) and 15 s (200 k-points) on 4 vCPUs (AMD EPYC).", "Our DFT code, r²SCAN single point with band energies (8 atoms, 135 k-points, bands at 115 k-points): 12 s on 16 vCPUs (AMD EPYC).", "Our DFT code, r²SCAN single point with band energies, 2 runs (8 atoms, bands at 4 k-points): 9 s (5×5×5 k-mesh) and 16 s (135 k-points) on 4 vCPUs (AMD EPYC).", "Our DFT code, HSE06 single point (8 atoms, 75 k-points): 52 s on 16 vCPUs (AMD EPYC).", "Our DFT code, r²SCAN DFPT permittivity and Born charges with their ground state (8 atoms, 48 k-points): 4.8 min on 4 vCPUs (AMD EPYC).", "Our DFT code, r²SCAN DFPT Γ-point phonons with their ground state (8 atoms, 48 k-points): 12 min on 16 vCPUs (AMD EPYC).", "pydefect, finite-size charge corrections, 9 runs: 2 s each on 4 vCPUs (AMD EPYC), summing to 18 s.", "Its runs, timed or not, include those on the perfect crystal, and the semilocal search for the defect's structures."]}}